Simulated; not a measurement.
{"formula": "HfZrZn", "space_group": "Fmmm", "property": "optical response and colour of a metal", "method": {"name": "r²SCAN", "program": "dft", "known_error": "In our tests on 21 metals, its reflectance near 633 nm missed the measured one by 4 percentage points in the median, but by 19 to 28 in copper, TiN and AuAl₂, and in an earlier test by 38 in VN."}, "notes": ["The spectrum is that of independent particles, without local fields or spin–orbit coupling. The free electrons' damping isn't calculated, but taken as 0.1 eV. The transitions between bands are smeared by 0.1 eV, and their lifetimes, which would smooth peaks and dips, are left out.", "A reflectance is a flat surface's at normal incidence, and the colour is that of its mirror reflection in daylight. They and ε are means over polarisations. The film is free-standing and has that mean ε, and the sunlight is AM1.5G. The sphere is far smaller than the wavelength, and a value for a range is a mean over photon energy.", "The lowest plasmon is taken as the first energy at which ε₁ rises through zero with an ε₂ under 2, or under 5 if that zero is sharp. The strongest peak of energy loss can lie far higher. Over 8 eV ε₁ often grazes zero, so the plasmon can be many eV wide, and another zero could have counted. Its energy hasn't been tested against measurement."], "structure": {"cell": {"a": 4.854, "b": 9.811, "c": 9.879}, "sites": [["Hf", "8i", 0, 0, 0.1519], ["Zr", "8h", 0, 0.3491, 0], ["Zn", "8f", 0.25, 0.25, 0.25]], "relaxed_in": "r²SCAN", "starting_structure": "a calculated one from the Alexandria database"}, "values": {"unscreened_plasma_energy_of_free_electrons_eV": 2.93, "least_unscreened_plasma_energy_over_polarisations_eV": 2.65, "polarisation_of_plasmon_and_onset": "along a", "lowest_plasmon_eV": 16.45, "interband_onset_eV": null, "reflectance_percent": {"450 nm": 56, "550 nm": 57, "633 nm": 61, "650 nm": 61}, "permittivity_at_633_nm": {"ε1": -5.6, "ε2": 25}, "interband_ε2": {"0.5 eV": 90, "0.75 eV": 56, "1 eV": 52, "1.25 eV": 39, "1.5 eV": 31, "2 eV": 23, "3 eV": 14, "5 eV": 7.2}, "plasmonic_quality_−ε1/ε2_at_633_nm": 0.23, "colour_CIELAB": {"L*": 81, "a*": 2, "b*": 1, "C*": 2}, "sunlight_absorbed_by_an_opaque_piece_percent": 38, "daylight_through_a_10_nm_film_percent": 21, "width_of_hyperbolic_range_eV": 0.0, "absorption_of_a_small_sphere_in_water_um2_per_um3": {"400 to 700 nm": 15, "700 to 1350 nm": 4.2}, "mean_interband_ε2_from_800_to_2500_nm": 52}, "ground_state": {"method": "r²SCAN", "program": "dft", "energy_above_hull_meV_per_atom": 35, "magnetic_order": "none"}, "notes_on_the_results": {"notes": ["The free electrons' plasma energy is 2.93 eV (3.3 along a, 2.7 along b and 2.8 along c). The plasmon is given for light polarised along a, where the crystal conducts best. That polarisation's ε₁ first rises through zero at 0.34 eV, but with an ε₂ of 155 that is too damped to count as a plasmon. The lowest zero that is sharp, or has little loss, is the plasmon at 16.45 eV.", "For light polarised along a, the ε₂ of the transitions between bands is already over 1 at 0.3 eV, the lowest energy that is looked at, so no onset is given. A clear window, in which it stays under 1 just above the plasmon, is looked for only where the plasmon lies under 5 eV.", "At 633 nm, depending on the polarisation, it reflects 63% along a, 60% along b and 61% along c, a contrast of 3 points.", "The absorption of a small sphere of it in water has no strong, clear peak between 0.5 and 5 eV, but rises to 66 μm² per μm³ by 5 eV. The sphere's plasmon needs ε₁ near −3.5 and a small ε₂.", "From 6.18 eV to 7.83 eV, ε₁ is negative for one polarisation and positive for another, and that is the widest of several such stretches. But to count as hyperbolic it has to be larger in size than ε₂ in both, and no such range is 0.05 eV wide. Within that stretch it comes nearest at 7.08 eV, where ε is −0.80 + 2.6i along a, 1.6 + 5.3i along b and 1.4 + 5.1i along c."]}, "run_times": {"this_property": ["r²SCAN single point with independent-particle optics (6 atoms, 500 k-points, 250-point k-mesh for the optics, 106 bands, k·p interpolation between the k-points): 1.9 min on 4 vCPUs (Intel Xeon)."]}}